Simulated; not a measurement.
{"formula": "Sr2SnSe3F2", "space_group": "Pnma", "property": "refractive index and optical absorption", "method": {"name": "r²SCAN by independent particles, moved to HSE06's gap, without excitons, local fields, phonons or spin–orbit coupling", "program": "dft", "known_error": "In our tests on 54 crystals with direct gaps over 1.2 eV, it missed the refractive index measured below the gap by 3% on average, while Abbe numbers were about a quarter too high, and absorption near the edge was often only half the measured."}, "notes": ["The onsets share the error of HSE06's gap. In our tests on 150 semiconductors to which it gave 1 to 4 eV, HSE06 missed the measured gap by 0.3 eV on average, and was up to about 1 eV too narrow in ionic ones.", "The remaining notes are on the crystal's structure and ground state.", "The gap in r²SCAN is typically 20 to 30% too narrow, by our tests.", "With spin–orbit coupling a gap in r²SCAN is usually too narrow, so it needn't be nearer the real one than the gap without."], "caution": "Some of these results are doubtful; see the notes after them.", "structure": {"cell": {"a": 6.154, "b": 19.469, "c": 6.141}, "sites": [["Sr", "8d", 0.2458, 0.0688, 0.0042], ["Sn", "4c", 0.3517, 0.25, 0.4205], ["Se", "4c", 0.263, 0.25, 0.009], ["Se", "8d", 0.2418, 0.1301, 0.5122], ["F", "8d", 0.0013, 0.0007, 0.7465]], "relaxed_in": "r²SCAN", "starting_structure": "a measured one from the Crystallography Open Database"}, "values": {"refractive_index_at_long_wavelengths": 2.27, "electronic_permittivity": 5.17, "refractive_index_at_589_nm": 2.43, "refractive_index_at_589_nm_by_polarisation": {"along a": 2.42, "along b": 2.52, "along c": 2.34}, "birefringence_at_long_wavelengths": 0.144, "birefringence_at_589_nm": 0.181, "abbe_number": null, "onset_of_direct_absorption_at_1_per_μm_eV": 2.51, "onset_above_band_gap_eV": 0.04, "onset_of_direct_absorption_at_10_per_μm_eV": 3.49, "direct_absorption_at_589_nm_per_μm": 0, "efficiency_of_an_ideal_solar_cell_0.5_μm_thick_by_direct_absorption_percent": 12.1}, "ground_state": {"method": "r²SCAN", "program": "dft", "energy_above_hull_meV_per_atom": 0, "magnetic_order": "none"}, "notes_on_the_results": {"notes": ["Every transition is moved up by 0.56 eV, which makes the least direct gap 2.47 eV, as in HSE06. That is also its band gap.", "The transition across r²SCAN's least direct gap, at Γ, is allowed: its Kane energy 2|p|²/m is 1.53 eV, as a mean over polarisations (2.6 along a, 0.00 along b and 2.0 along c). That is summed over the 3 transitions within about 0.03 eV of the lowest.", "Some polarisation reaches 1 per μm at 2.48 eV, and at 2.70 eV all of them do, a spread of 0.22 eV. By axis, it is first reached at 2.50 eV along a, 2.70 eV along b and 2.48 eV along c.", "Up to 9 eV, the mean ε₂, smoothed, has 5 peaks, of which the lowest in energy and the most prominent are 1.2 at 2.9 eV, 4.8 at 4.8 eV, 10 at 6.1 eV and 8.0 at 7.2 eV.", "The mean index rises by 0.2176 from 656 to 486 nm, for an Abbe number of 6.6, which doesn't count, since the crystal absorbs at or near those wavelengths.", "Sunlight (AM1.5G) offers 6.6 mA/cm² above the band gap of 2.47 eV, of which a film 500 nm thick on a mirror, with no reflection at its front, absorbs 6.1. With only the radiative loss of a perfect absorber with that gap, a film's efficiency would be 12.1%.", "Spin–orbit coupling, which is left out, narrows the least direct gap by 0.13 eV, and may move the onsets by as much.", "The remaining notes are on the crystal's structure and ground state.", "The ground state's band edges weren't searched for again with spin–orbit coupling, so its gap with that may be too wide."]}, "run_times": {"this_property": ["HSE06 single point with band energies (32 atoms, 12 k-points, bands at 6 k-points): 79 s on 32 vCPUs (AMD EPYC).", "r²SCAN single point with independent-particle optics, 2 runs (32 atoms, 32 k-points): 35 s (1 k-point for the optics, 94 empty bands) and 18 min (176 empty bands) on 16 vCPUs (AMD EPYC).", "Together these used 5.5 vCPU-hours."]}}